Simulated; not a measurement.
{"step": "BN(C(CH3)(NCH3))(CH3)* → Me-amd* + B*", "abbreviations": {"Me-amd": "N,N'-dimethylacetamidinate, C4H9N2"}, "face": "Ru(10-15)", "about": "Part of a network of reactions for the thermal atomic layer deposition of Ru on itself. The slab was cut from the crystal at rev-vdW-DF2's lattice (a = 2.711, c = 4.276 Å), and is 7.2 Å thick, with its lowest 50% of atoms held. It has narrow (0001) terraces, between steps of both close-packed sorts. In rev-vdW-DF2's tests of this slab with Cl, CO and an adatom, a finer k-mesh than the energies' moved an energy of adsorption by up to 0.01 eV (0.6%), a wider cell (where the site was the same) by 0.01 eV (0.6%), and more held layers by 0.13 eV (7.0%), where the percentages are of those energies' mean size.", "method": "Plane-wave PAW DFT in our DFT code. rev-vdW-DF2 made the structures and vibrations, from starts that learned potentials proposed, and r²SCAN+rVV10, optB88-vdW and RPBE are single points on those structures. optB88-vdW is close kin to rev-vdW-DF2, so their agreement shows little, and RPBE has no dispersion, so it binds large fragments too weakly. A star marks what is adsorbed. Each fragment is alone in its cell on a clean face, where a film that grows is crowded and rough. Energies are electronic, with no zero-point energy unless they say so. The slab is Ru80, with its lowest 40 atoms held, in a cell of 1.35 nm² by 25 Å, with a dipole correction. Its k-mesh is 2×2 shifted for structures and 3×3 for energies, which are extrapolated from a Gaussian smearing of 0.2 eV. Each energy had a search for lower electronic states. rev-vdW-DF2's also tested for a magnet, and the other methods have spin only where it found one. Wavenumbers are with the slab held still, so by the reduced mass the stretch of a bond to one of its atoms is too low, by up to about half where that atom is much the lighter. Reactants and products are each at their lowest found, and apart, from runs that aren't among those timed here. Atoms count as bonded within 1.22 times the sum of their covalent radii plus 0.1 Å, and hollows of different stacking aren't told apart.", "search": "The learned potential PET-MAD began 18 scans and 40 guesses with the bonds half made, and refined the lowest, which it also tried at 24 other places. Another learned potential climbed from 32 copies of the lowest tops. DFT tried 2 of the lowest paths, and a lower one may exist. Moves between sites and conformers are taken to be faster than the step. One calculator jumped between all these structures, which is the likely cause of any warning on its trajectory's energy.", "known_errors": ["Against 15 barriers of small molecules on Ru, Rh, Ir and NiAl, derived from measurements (three are those of functionals that match molecular beams, one of them RPBE), the mean absolute error was 0.41 eV (46% of the mean size) in rev-vdW-DF2, 0.50 (55%) in r²SCAN+rVV10, 0.35 (39%) in optB88-vdW and 0.16 (18%) in RPBE. On average rev-vdW-DF2 put the 7 from the gas 0.56 eV (77%) too low, the 5 splittings on the surface 0.29 eV (31%) too low and the 3 recombinations 0.28 eV (22%) too high. In rev-vdW-DF2, 29 differences between them of over 0.2 eV (0.87 on average) were 58% off, and 86% had the right sign. So rev-vdW-DF2 missed our pass mark (0.2 eV and 25%, with differences under 50% off and 85% right in sign). RPBE met it. Trends between faces are barely tested. No measured case had a halogen, a precursor or a large ligand, or was on Mo or a silicide.", "A random 162 steps were searched again on PET-MAD alone, about three times as hard and from another seed. In rev-vdW-DF2 its top was over 0.1 eV lower (about 14% of a typical barrier) in 24, and that much higher in 11. Only 10 of the lower ones were converged saddles that lead to the products, and those were at most 0.5 eV lower.", "As a test of the program alone, VASP made r²SCAN+rVV10 single points on the same structures for 1099 steps of smaller fragments without spin. Its barriers differed from our DFT code's by a mean 0.004 eV (0.6% of their mean size), and by at most 0.03."], "outcome": "The top is a saddle that was converged on DFT's forces, with a negative curvature along its mode. DFT relaxations from its two sides gave the structures before and after it. Those could stop at 0.05 eV/Å, so either may be a shelf and no true minimum.", "top_above_the_reactants_eV": {"rev-vdW-DF2": 0.87, "r²SCAN+rVV10": 0.85, "optB88-vdW": 0.91, "RPBE": 0.88, "range": "0.06 eV, 7% of their mean size (0.06 eV without RPBE)"}, "reaction_energy_eV": {"rev-vdW-DF2": 0.06, "r²SCAN+rVV10": -0.11, "optB88-vdW": 0.09, "RPBE": 0.16, "range": "0.27 eV, 257% of their mean size (0.20 eV without RPBE)", "signs": "differ"}, "rates": {"about": "By transition-state theory, at kT/h over the highest in free energy of the top and the two sides, with no tunnelling, diffusion or count of equivalent paths. Where two fragments meet, a constant is per site, and is to be multiplied by both coverages. The adsorbate's atoms vibrate harmonically on a rigid slab, with imaginary modes and those under 50 cm⁻¹ raised to that, which understates the entropy of what is loosely bound.", "°C": [200, 300, 400], "forward": {"rev-vdW-DF2_zero_point_change_to_the_top_eV": -0.06, "rev-vdW-DF2_prefactor_over_the_top_at_300_°C_per_s": "3.5e+12", "log10_rate_constant_per_s": {"rev-vdW-DF2": [3.8, 5.4, 6.5], "r²SCAN+rVV10": [4.0, 5.6, 6.6], "optB88-vdW": [3.4, 5.0, 6.1], "RPBE": [3.7, 5.3, 6.4], "range": [0.6, 0.6, 0.5], "range_without_RPBE": [0.6, 0.6, 0.5]}}, "backward": {"rev-vdW-DF2_zero_point_change_to_the_top_eV": 0.0, "rev-vdW-DF2_prefactor_over_the_top_at_300_°C_per_s": "3.7e+12", "log10_rate_constant_per_s": {"rev-vdW-DF2": [3.9, 5.5, 6.5], "r²SCAN+rVV10": [2.3, 4.1, 5.4], "optB88-vdW": [3.7, 5.3, 6.4], "RPBE": [4.9, 6.3, 7.2], "range": [2.6, 2.2, 1.8], "range_without_RPBE": [1.6, 1.4, 1.1]}}}, "in_rev-vdW-DF2": {"apart": {"BN(C(CH3)(NCH3))(CH3)*": "B to 4 Ru; N to 1 Ru", "B*": "B to 4 Ru", "Me-amd*": "N to 1 Ru (×2)"}, "along_the_path": {"before": {"eV_against_the_top_on_the_structures_mesh": -0.88, "parting_B1–N2_Å": 1.5, "bonded": "B to 4 Ru; N to 1 Ru"}, "top": {"eV_against_the_top_on_the_structures_mesh": 0.0, "parting_B1–N2_Å": 2.15, "bonded": "B to 4 Ru; N to 1 Ru (×2)"}, "after": {"eV_against_the_top_on_the_structures_mesh": -0.46, "parting_B1–N2_Å": 3.18, "bonded": "B to 5 Ru; N to 1 Ru (×2)"}}, "at_the_top": {"bonds_to_the_slab_Å": {"B1–Ru(s)": [2.08, 2.1, 2.13, 2.15], "N2–Ru(s)": [2.13], "N12–Ru(s)": [2.05]}, "own_bonds_Å": {"N2–C3": 1.46, "N2–C7": 1.36, "C7–C8": 1.5, "C7–N12": 1.33, "N12–C13": 1.46}, "bader_charge_e": -0.27, "bader_charges_e": {"B1": 0.05, "N2": -1.08, "C3": 0.32, "C7": 1.0, "C8": 0.02, "N12": -1.09, "C13": 0.33}, "work_function_eV": {"clean": 4.87, "with_it": 3.88}, "d_band_centre_of_the_bonded_atoms_when_clean_eV": -1.42, "largest_move_of_a_slab_atom_Å": 0.12, "wavenumbers_cm-1": "239i 39 85 89 94 155 159 215 233 240 255 342 358 400 452 518 534 554 615 806 955 1000 1024 1067 1081 1099 1127 1144 1341 1352 1373 1399 1406 1412 1426 1434 1439 1452 1475 2867 2899 2928 2944 2968 2972 2987 3026 3060", "structure_Å": "B1 0.00 0.00 -0.10; N2 0.53 0.93 1.77; C3 -0.39 1.92 2.34; H4 -1.17 1.44 2.96; H5 0.15 2.66 2.95; H6 -0.88 2.44 1.52; C7 0.98 -0.09 2.54; C8 0.71 -0.06 4.03; H9 1.49 -0.60 4.57; H10 0.67 0.96 4.41; H11 -0.25 -0.55 4.25; N12 1.60 -1.11 1.98; C13 2.06 -2.23 2.80; H14 2.86 -1.92 3.50; H15 1.23 -2.68 3.38; H16 2.49 -3.00 2.15; Ru(s) -0.81 1.29 -1.51; Ru(s) -0.50 -1.50 -1.48; Ru(s) 1.51 1.50 -0.04; Ru(s) 1.78 -1.22 -0.06"}}, "run_times": ["a search for a fragment's poses with the learned potential PET-MAD (96 atoms): 1,301 s on 16 vCPUs (Intel Xeon).", "a search for a step's saddles with the learned potential PET-MAD (96 atoms): 1,130 s on 16 vCPUs (AMD EPYC).", "rev-vdW-DF2 search for a saddle and its ends in our DFT code, with the learned potential PET-MAD choosing the steps (96 atoms): 2,823 s on 16 vCPUs (Intel Xeon).", "rev-vdW-DF2 relaxation of a slab in our DFT code (80 atoms): 45 s on 16 vCPUs (AMD EPYC).", "rev-vdW-DF2 single point on a slab in our DFT code, with a search for lower electronic states, 3 runs (80 to 96 atoms): 31 to 1,304 s each on 16 vCPUs (AMD EPYC, Intel Xeon).", "r²SCAN+rVV10 single point on a slab in our DFT code, with a search for lower electronic states, 2 runs (80 to 96 atoms): 170 to 233 s each on 16 vCPUs (AMD EPYC).", "optB88-vdW single point on a slab in our DFT code, with a search for lower electronic states, 2 runs (80 to 96 atoms): 45 to 163 s each on 16 vCPUs (AMD EPYC, Intel Xeon).", "RPBE single point on a slab in our DFT code, with a search for lower electronic states, 2 runs (80 to 96 atoms): 39 to 137 s each on 16 vCPUs (AMD EPYC, Intel Xeon).", "searches for saddles and their ends with a learned potential, and not DFT (96 atoms): 41 s on one shared H100.", "rev-vdW-DF2 force constants of an adsorbate by finite differences in our DFT code, 3 runs (96 atoms): 650 to 1,717 s each on 16 vCPUs (AMD EPYC, Intel Xeon)."]}